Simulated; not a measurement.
{"formula": "Ce2AmBi3", "space_group": "P-3m1", "property": "plasma frequency and Fermi velocity", "method": {"name": "r²SCAN+rVV10", "program": "The DFT code and BoltzTraP2 26.3.1", "known_error": "In our tests on 28 metals, its plasma frequencies missed the measured ones by 13% in the median and were mostly too high, most of all in the magnets Fe and FeSn, at 1.7 and 2.6 times the measured."}, "notes": ["BoltzTraP2 interpolated the bands from 303 irreducible k-points. The sums over the Fermi surface are at 300 K, without spin–orbit coupling. The plasma frequency is Drude's, unscreened. All electrons are taken to have one mean free path λ, which isn't calculated. Correlations that make electrons heavier are left out.", "In reality an actinide's 5f bands are much changed by spin–orbit coupling and by correlation, which are left out, so these figures are only a rough guide wherever those bands reach the Fermi level.", "These are the figures of the magnetic order that is given, and can change much with that order.", "Where Ce's 4f states lie at the Fermi level, their correlation can make the real velocity and plasma frequency far lower.", "The remaining notes are on the crystal's structure and ground state.", "Nearly all the compounds of Am from which the hull is built are copies of like elements' compounds, so a missing competing phase is likelier than usual.", "r²SCAN leaves the 4f electron of trivalent Ce at the Fermi level, which can make an insulator a metal. A partly filled 4f shell has several states in r²SCAN, and a calculation can end in one that is up to 0.1 eV per atom above the lowest.", "A partly filled 5f shell has several states in r²SCAN, and a calculation can end in one that is up to 0.1 eV per atom above the lowest, with another gap and another ranking of the magnetic orders. In our tests, r²SCAN's volumes for metals with moments on americium ran from 4 to 15% too large. In our tests against measurement, r²SCAN bound trivalent americium too weakly, by about 0.8 eV for each Am atom, and tetravalent by 0.4. So it can make americium divalent where it really isn't.", "The ground state's moments on americium are the spins alone, without the orbital moments that spin–orbit coupling brings. In trivalent americium, the usual kind, the orbital moment cancels the spin, so americium may really have no moment.", "DFT can miss strong correlation in the 5f bands of americium, so the real states at the Fermi level may be quite different.", "r²SCAN+rVV10 can give a metal moments that are too large, or that the real one lacks, and can choose the wrong order."], "caution": "The crystal's structure or ground state is in some doubt; see the notes after the results.", "structure": {"cell": {"a": 4.606, "c": 11.307}, "sites": [["Ce", "2d", "1/3", "2/3", 0.3314], ["Am", "1a", 0, 0, 0], ["Bi", "1b", 0, 0, 0.5], ["Bi", "2d", "1/3", "2/3", 0.8348]], "relaxed_in": "r²SCAN+rVV10", "starting_structure": "a guess, made by putting other elements into another crystal's structure, with its cell estimated from like compounds, by learned potentials and a fit to DFT's volumes"}, "values": {"plasma_frequency_eV": 1.74, "rms_fermi_velocity_1e5_m_per_s": 1.8, "resistivity_times_mean_free_path_1e-16_ohm_m2": 39.6, "lowest_plasma_frequency_eV": 1.33, "highest_plasma_frequency_eV": 1.92, "resistivity_times_mean_free_path_along_best_axis_1e-16_ohm_m2": 31.9, "resistivity_times_mean_free_path_along_worst_axis_1e-16_ohm_m2": 76.8, "spin_polarisation_of_current_percent": 21}, "ground_state": {"method": "r²SCAN+rVV10", "program": "dft", "energy_above_hull_meV_per_atom": 33, "magnetic_order": "ferromagnetic", "kind_of_order_is_decided_in_this_method": false}, "notes_on_the_results": {"notes": ["The plasma frequency is 1.92 eV in the ab plane and 1.33 along c, with a root mean square of 1.74.", "The resistivity times λ is 31.9 × 10⁻¹⁶ Ω m² in the ab plane and 76.8 along c, with a harmonic mean of 39.6.", "The mean plasma frequency is 1.36 eV for the majority spin and 1.09 eV for the minority spin, which add in squares. In these sums the two spins have 1.16 and 0.08 states per eV and atom, with root-mean-square velocities of 1.45 and 4.48 × 10⁵ m/s. With one relaxation time, the current's spin polarisation is 21%, in favour of the majority spin.", "The remaining notes are on the crystal's structure and ground state.", "The magnetic order is undecided, since the lowest states are too close to rank with confidence."]}, "run_times": {"this_property": ["r²SCAN+rVV10 single point with band energies, 5 runs (6 atoms, 576 k-points, spin-polarised): from 37 s (bands at 50 k-points) to 2.0 min (bands at 320 k-points) on 16 vCPUs, summing to 4.9 min.", "BoltzTraP2, band interpolation and Boltzmann transport, 3 runs (6 atoms): from 5 s (15 bands, 50 irreducible k-points) to 8 s (14 bands, 119 irreducible k-points) on 4 vCPUs (AMD EPYC), summing to 19 s.", "Together these used 80 vCPU-minutes."]}}